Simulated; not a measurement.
{"formula": "AgGaS2", "space_group": "I-42d", "property": "the optical frequencies, with the atoms that move in each", "method": {"name": "lattice dynamics at Γ, starting from the crystal as relaxed in RPBE", "program": "our DFT code", "run_in": "RPBE", "as_run": ["Our DFT code calculated the vibrations at Γ by perturbation theory in RPBE, for the relaxed crystal."], "in_general": "The harmonic frequencies at the zone centre of the primitive cell are calculated in the ground state's own method and magnetic order, for a metal or an insulator. They leave out the longitudinal shift, anharmonicity and the rest of the zone, so they can't show that a crystal is stable. Against 15 or more crystals' measurements, r²SCAN's and HSE06's highest frequency was typically 2 or 3% off, more if soft. Our DFT code gives the force constants, or VASP the forces on displaced atoms, from which our own scripts take them. The scripts impose the crystal's symmetry and the acoustic sum rule, and find the modes."}, "notes": ["Our DFT code calculated the vibrations at Γ by perturbation theory in RPBE, for the relaxed crystal."], "structure": {"cell": {"a": 5.872, "c": 10.713}, "sites": [["Ag", "4a", 0, 0, 0], ["Ga", "4b", 0, 0, 0.5], ["S", "8d", 0.2899, 0.25, 0.125]], "relaxed_in": "RPBE", "starting_structure": "a measured one from the Crystallography Open Database"}, "values": {"lowest_optical_vibration_at_Γ_in_cm⁻¹": 36, "highest_vibration_at_Γ_without_the_longitudinal_shift_in_cm⁻¹": 321}, "notes_on_the_results": {"notes": ["Optical vibrations at Γ in cm⁻¹, each with the element that has the largest share of its kinetic energy: 36 (×2, 85% Ag), 51 (94% Ag), 56 (51% Ag), 84 (×2, 48% Ag), 144 (×2, 67% Ga), 178 (76% Ga), 185 (80% S), 193 (×2, 87% S), 218 (100% S), 258 (100% S), 284 (×2, 57% S), 294 (80% S), 320 (82% S), 321 (×2, 84% S), 321 (100% S). In a polar crystal these are the transverse frequencies.", "Each element's frequency in cm⁻¹, if one of its atoms moved in every primitive cell, all in step, with the other atoms held, as a root mean square over sites and directions: Ag 70, Ga 184 and S 249. The root mean square of all the frequencies at Γ, with the three acoustic ones as zero, is 202 cm⁻¹."]}, "run_times": {"this_calculation": ["Our DFT code, RPBE DFPT Γ-point phonons with their ground state, 2 runs (8 atoms): 42 s (147 k-points) and 2.2 min (600 k-points) on 16 vCPUs (Intel Xeon)."]}}